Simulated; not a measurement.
{"material": "amorphous Sc₀.₈Nb₀.₂O₁.₇ on GaN", "family": "amorphous insulators on GaN and silicon carbide", "design": {"channel": "GaN", "host": "Sc", "guest": "Nb", "share": 0.2, "nitrogen": 0}, "what": "one cell of amorphous Sc₀.₈Nb₀.₂O₁.₇", "formula": "Nb8Sc32O68", "method": "Quenched from the melt with the learned potential PET-MAD, which also gave the vibrations, and relaxed with its cell in r²SCAN (our DFT code). The gap with vibrations is from one snapshot, so its difference from the gap at rest is noisy. A gap is at Γ. It passes over one filled level for every 20 anions, and up to as many empty ones that are spread over fewer than ten atoms. Our DFT code is version 0.2.0, and VASP is version 6.6.1, in our patched build r10. PET-MAD gives forces in two ways, as the gradient of its energy and by a quicker direct prediction, which needn't agree with it. This cell was quenched with the gradient, and the glasses in the method's own check against measurements with the direct forces. The optical permittivity is from r²SCAN in VASP.", "check_against_measurements": {"summary": "Barriers for holes were compared with 18 photoemission values from three groups, mostly of simple oxides on GaN. A change of insulator within one group's values was 0.63 eV off, against 1.03 eV for predicting no change, but among the metal oxides alone it was hardly better than predicting no change. Barriers for electrons failed the same check (1.6 eV off, no better than no change), and oxynitrides, the interface's own dipole and the other properties are unchecked.", "properties": {"barrier for holes": {"bar": "missed, with an error in a change of 0.63 eV, where 0.5 was allowed and predicting no change gives 1.03", "least_change_taken_as_resolved": "0.65 eV"}}, "failed": {"barrier for electrons": "an error in a change of 1.63 eV, against a bar of 0.50 and 1.60 for predicting no change"}}, "known_limit": "Against 12 measured cases on GaN and SiC, ten of this method's conduction edges were within about 0.8 eV, as often high as low. MgO's was about 3 eV too low, and that of an oxide of Al and Ti 1.5 eV too high. So a change in the barrier for electrons between insulators was no better than predicting none.", "caveats": ["By our own rule, a cell is partly crystallised if its cations' strongest Bragg peak is over half a perfect crystal's. Glassy ones have 0.15 to 0.4 of it, and some lie between.", "The hybrid's gaps of these glasses can miss those of real films by about 2 eV either way. Silica's is 9.9 eV against a measured 8.9 (Afanas'ev and Stesmans, 2000), and MgO's barriers on GaN are 2.3 eV for holes and 0.1 for electrons, against a measured 1.2 and 2.8 (Supardan and colleagues, 2019)."], "quench_ps": 14.1, "partly_crystallised": false, "density_g_cm3": 3.835, "optical_permittivity_zz": 4.143, "gap_ev": {"r2scan": 3.885, "hse06": 4.953, "dielectric_dependent_pbe0": 5.646, "dielectric_dependent_pbe0_with_vibrations": 5.461}, "cations": {"Nb": {"anions_around": 5.75, "median_bond_angstrom": 1.949}, "Sc": {"anions_around": 5.75, "median_bond_angstrom": 2.112}}, "largest_force_left_ev_angstrom": 0.051, "structure_from_learned_potential": {"lattice_angstrom": [[11.272, 0.0, 0.0], [0.0, 11.272, 0.0], [0.0, 0.0, 11.272]], "sites_fractional": [["Sc", 0.0156, 0.3829, 0.6358], ["O", 0.8653, 0.9103, 0.9672], ["O", 0.8146, 0.79, 0.6791], ["Sc", 0.8371, 0.5531, 0.3821], ["Sc", 0.9698, 0.8802, 0.8328], ["Sc", 0.3725, 0.656, 0.3217], ["O", 0.7549, 0.6519, 0.515], ["Sc", 0.8706, 0.9802, 0.354], ["Sc", 0.4717, 0.1739, 0.2357], ["O", 0.3738, 0.9159, 0.5924], ["Nb", 0.1492, 0.1563, 0.1581], ["O", 0.1365, 0.5779, 0.928], ["O", 0.4758, 0.8678, 0.8057], ["Sc", 0.2585, 0.9118, 0.2951], ["Sc", 0.5109, 0.2826, 0.5285], ["Sc", 0.487, 0.0298, 0.7022], ["Sc", 0.2401, 0.9486, 0.9084], ["O", 0.132, 0.2124, 0.316], ["Sc", 0.0985, 0.3999, 0.9302], ["O", 0.2605, 0.3435, 0.9693], ["O", 0.3235, 0.5718, 0.1167], ["O", 0.5565, 0.7725, 0.5088], ["O", 0.6898, 0.4457, 0.4316], ["Sc", 0.9728, 0.9481, 0.1029], ["O", 0.3537, 0.0874, 0.8192], ["O", 0.997, 0.1526, 0.0955], ["Nb", 0.1974, 0.6365, 0.7729], ["O", 0.2233, 0.7515, 0.6516], ["O", 0.8815, 0.1536, 0.3469], ["O", 0.2504, 0.4943, 0.334], ["O", 0.333, 0.5483, 0.7496], ["O", 0.3734, 0.6163, 0.5035], ["O", 0.8884, 0.0397, 0.7752], ["O", 0.4051, 0.8313, 0.3407], ["Sc", 0.6137, 0.3026, 0.9999], ["O", 0.4878, 0.3006, 0.354], ["O", 0.7422, 0.5447, 0.2178], ["O", 0.9713, 0.5983, 0.2672], ["O", 0.101, 0.4231, 0.1259], ["Sc", 0.0585, 0.7397, 0.3321], ["O", 0.7556, 0.1951, 0.9929], ["O", 0.5854, 0.7495, 0.1459], ["O", 0.1518, 0.8716, 0.4299], ["Sc", 0.8144, 0.198, 0.1739], ["Sc", 0.1965, 0.923, 0.5934], ["O", 0.0086, 0.7115, 0.7679], ["O", 0.1379, 0.9991, 0.1916], ["Sc", 0.4135, 0.7417, 0.6353], ["O", 0.1216, 0.3378, 0.5041], ["Nb", 0.7144, 0.8318, 0.5238], ["O", 0.5466, 0.6374, 0.6873], ["O", 0.4779, 0.1787, 0.0453], ["Nb", 0.3637, 0.216, 0.9307], ["O", 0.096, 0.8649, 0.9904], ["O", 0.6461, 0.2619, 0.1854], ["Sc", 0.5182, 0.4946, 0.7825], ["O", 0.12, 0.9673, 0.7702], ["O", 0.436, 0.1263, 0.5559], ["O", 0.9089, 0.427, 0.4843], ["O", 0.0798, 0.2943, 0.7841], ["O", 0.2045, 0.7445, 0.2259], ["O", 0.1479, 0.0991, 0.5767], ["Sc", 0.7575, 0.3662, 0.5786], ["O", 0.8627, 0.5057, 0.697], ["O", 0.8427, 0.9611, 0.5276], ["O", 0.3369, 0.0722, 0.3464], ["O", 0.6149, 0.9345, 0.0066], ["O", 0.7928, 0.6239, 0.0115], ["Sc", 0.2521, 0.1982, 0.4751], ["Sc", 0.9152, 0.4965, 0.1363], ["Sc", 0.8167, 0.515, 0.8734], ["Sc", 0.4731, 0.9701, 0.4405], ["O", 0.5589, 0.4605, 0.0971], ["O", 0.9805, 0.6838, 0.4919], ["Nb", 0.2554, 0.4347, 0.1787], ["Sc", 0.7489, 0.0413, 0.9129], ["O", 0.9014, 0.2352, 0.6292], ["Nb", 0.9134, 0.6615, 0.6376], ["O", 0.6661, 0.4413, 0.8829], ["Sc", 0.9807, 0.2918, 0.3805], ["O", 0.3075, 0.273, 0.1839], ["O", 0.5424, 0.6584, 0.9408], ["O", 0.2674, 0.7592, 0.8747], ["Nb", 0.5003, 0.8218, 0.9606], ["Sc", 0.2177, 0.7126, 0.0433], ["O", 0.3602, 0.8606, 0.0445], ["Sc", 0.6531, 0.9146, 0.1958], ["O", 0.4741, 0.3169, 0.8579], ["O", 0.5613, 0.0279, 0.2867], ["O", 0.1107, 0.534, 0.6522], ["O", 0.5195, 0.5679, 0.3277], ["O", 0.8018, 0.0119, 0.1781], ["O", 0.6781, 0.2169, 0.55], ["O", 0.6212, 0.9696, 0.5747], ["Sc", 0.6049, 0.4161, 0.2782], ["O", 0.8916, 0.3561, 0.2359], ["O", 0.5829, 0.4224, 0.6295], ["O", 0.6444, 0.0812, 0.7759], ["Sc", 0.7647, 0.0893, 0.635], ["Sc", 0.2498, 0.4798, 0.5258], ["Nb", 0.6423, 0.6059, 0.0863], ["O", 0.9258, 0.4245, 0.9674], ["O", 0.2364, 0.1058, 0.012], ["O", 0.7311, 0.8544, 0.3576], ["Sc", 0.0349, 0.1338, 0.7157], ["O", 0.9615, 0.8605, 0.2564], ["O", 0.3423, 0.3416, 0.5513], ["Sc", 0.5743, 0.5789, 0.5112]]}, "structure_after_r2scan": {"lattice_angstrom": [[11.273, 0.057, -0.318], [0.057, 11.218, -0.182], [-0.318, -0.182, 11.208]], "sites_fractional": [["Sc", 0.0269, 0.3845, 0.6365], ["O", 0.8637, 0.9038, 0.961], ["O", 0.8342, 0.7919, 0.6811], ["Sc", 0.8366, 0.5531, 0.3763], ["Sc", 0.9634, 0.8823, 0.8222], ["Sc", 0.3659, 0.6587, 0.3204], ["O", 0.7608, 0.6492, 0.5194], ["Sc", 0.8661, 0.981, 0.3538], ["Sc", 0.4696, 0.1698, 0.2374], ["O", 0.3747, 0.9223, 0.5854], ["Nb", 0.1439, 0.1627, 0.1572], ["O", 0.1323, 0.583, 0.9261], ["O", 0.4757, 0.8602, 0.7966], ["Sc", 0.2483, 0.9191, 0.3055], ["Sc", 0.5178, 0.2836, 0.5328], ["Sc", 0.4814, 0.0315, 0.71], ["Sc", 0.2236, 0.9787, 0.9332], ["O", 0.1261, 0.1904, 0.3208], ["Sc", 0.1038, 0.4043, 0.9339], ["O", 0.2781, 0.375, 0.9841], ["O", 0.3208, 0.5803, 0.133], ["O", 0.5638, 0.7702, 0.5083], ["O", 0.6947, 0.4465, 0.4289], ["Sc", 0.9741, 0.9441, 0.0991], ["O", 0.3457, 0.0824, 0.8274], ["O", 0.984, 0.1346, 0.1085], ["Nb", 0.2067, 0.6377, 0.7792], ["O", 0.2414, 0.7656, 0.6823], ["O", 0.8757, 0.1548, 0.3529], ["O", 0.2465, 0.491, 0.3327], ["O", 0.322, 0.5282, 0.7273], ["O", 0.3581, 0.63, 0.4999], ["O", 0.8867, 0.0478, 0.7808], ["O", 0.3996, 0.836, 0.3376], ["Sc", 0.6043, 0.2973, 0.0024], ["O", 0.4923, 0.2985, 0.3555], ["O", 0.7357, 0.5325, 0.2088], ["O", 0.9655, 0.6009, 0.2611], ["O", 0.1007, 0.4089, 0.1267], ["Sc", 0.059, 0.7402, 0.3341], ["O", 0.7473, 0.192, 0.9975], ["O", 0.5792, 0.7356, 0.1261], ["O", 0.1544, 0.869, 0.4422], ["Sc", 0.8067, 0.1912, 0.1782], ["Sc", 0.1988, 0.9289, 0.6064], ["O", 0.0299, 0.7195, 0.7618], ["O", 0.1755, 0.0024, 0.1538], ["Sc", 0.4185, 0.7501, 0.6293], ["O", 0.1283, 0.338, 0.5047], ["Nb", 0.7234, 0.8302, 0.5234], ["O", 0.5418, 0.6336, 0.6841], ["O", 0.4595, 0.1853, 0.0419], ["Nb", 0.3526, 0.2313, 0.9215], ["O", 0.0969, 0.857, 0.9822], ["O", 0.6382, 0.2575, 0.1849], ["Sc", 0.5103, 0.4966, 0.779], ["O", 0.1153, 0.9727, 0.7769], ["O", 0.44, 0.1324, 0.5679], ["O", 0.9157, 0.4309, 0.4828], ["O", 0.1012, 0.3015, 0.7841], ["O", 0.1976, 0.7504, 0.2279], ["O", 0.1535, 0.1042, 0.5883], ["Sc", 0.7681, 0.3655, 0.5739], ["O", 0.8718, 0.5052, 0.7001], ["O", 0.8442, 0.9632, 0.5295], ["O", 0.3399, 0.0745, 0.3556], ["O", 0.6031, 0.9269, 0.0015], ["O", 0.7964, 0.614, 0.012], ["Sc", 0.2577, 0.1975, 0.4849], ["Sc", 0.9099, 0.49, 0.1315], ["Sc", 0.8128, 0.5073, 0.8698], ["Sc", 0.4772, 0.9711, 0.4412], ["O", 0.5408, 0.4547, 0.0967], ["O", 0.9757, 0.6882, 0.4841], ["Nb", 0.2592, 0.4336, 0.176], ["Sc", 0.7407, 0.0331, 0.9188], ["O", 0.9089, 0.2416, 0.6337], ["Nb", 0.9301, 0.6543, 0.6338], ["O", 0.6581, 0.4476, 0.9078], ["Sc", 0.9834, 0.2899, 0.3803], ["O", 0.298, 0.2658, 0.1918], ["O", 0.5393, 0.6456, 0.9205], ["O", 0.3166, 0.7084, 0.8983], ["Nb", 0.4841, 0.8095, 0.9512], ["Sc", 0.2182, 0.7187, 0.0465], ["O", 0.352, 0.8779, 0.0326], ["Sc", 0.6457, 0.9043, 0.1889], ["O", 0.4665, 0.3147, 0.845], ["O", 0.56, 0.0218, 0.285], ["O", 0.1033, 0.5477, 0.6416], ["O", 0.5135, 0.5656, 0.3374], ["O", 0.7934, 0.0022, 0.1761], ["O", 0.685, 0.2155, 0.545], ["O", 0.6267, 0.9675, 0.5764], ["Sc", 0.5986, 0.4173, 0.2763], ["O", 0.8936, 0.3506, 0.2332], ["O", 0.6007, 0.4225, 0.6361], ["O", 0.6411, 0.0841, 0.7789], ["Sc", 0.7622, 0.0894, 0.6408], ["Sc", 0.2535, 0.4852, 0.5291], ["Nb", 0.6365, 0.5876, 0.0641], ["O", 0.9284, 0.4175, 0.9593], ["O", 0.1956, 0.1542, 0.9836], ["O", 0.7352, 0.8441, 0.3548], ["Sc", 0.0377, 0.1377, 0.7232], ["O", 0.9809, 0.8801, 0.2622], ["O", 0.3516, 0.3471, 0.5465], ["Sc", 0.5824, 0.5793, 0.5125]]}, "run_times": ["r²SCAN and HSE06 on the channel's crystal in our DFT code (4 atoms): 11 s on 16 vCPUs (Intel Xeon).", "melt and quench of the insulator on the channel with PET-MAD, 10 runs (285 atoms): 665 to 1,555 s each on 16 vCPUs (AMD EPYC, Intel Xeon).", "r²SCAN relaxation of the stack in our DFT code, 10 runs (375 atoms): 385 to 1,239 s each on 16 vCPUs (AMD EPYC, Intel Xeon).", "melt, quench and vibrations of the glass with PET-MAD, on its energy's gradient, 6 runs (108 atoms): 3,341 to 3,578 s each on 4 vCPUs (AMD EPYC).", "r²SCAN relaxation of the glass in our DFT code, 6 runs (108 atoms): 97 to 418 s each on 16 vCPUs (AMD EPYC, Intel Xeon).", "levels of the glass in our DFT code, once with HSE06 and twice with dielectric-dependent PBE0, 6 runs (108 atoms): 257 to 333 s each on 16 vCPUs (AMD EPYC)."]}